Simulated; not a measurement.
{"formula": "V8Ga41", "space_group": "R-3", "property": "orbital make-up of the electronic states", "method": {"name": "r²SCAN, with Löwdin's projections of the states", "program": "our DFT code", "known_error": "In our tests on 61 crystals, our DFT code and VASP agreed within 0.05 eV on a centre and 1 point on a share nine times in ten, but another choice of orbitals often changes a share by 10 to 60% of itself, and typically moves a centre by 0.1 eV, or by 0.3 for an early metal's d and 0.7 for a metal's p."}, "notes": ["Our DFT code projects the states on free atoms' orbitals, made orthogonal by Löwdin's method, and our own script averages over energy, so counts and shares are approximate.", "A shell's centre is the mean energy of the middle 80% of its filled states, over all its element's atoms, and its marks are the means around their 10% and 90% points. Its count includes its share of the bonds, so a formally empty shell has one too.", "Energies are from the Fermi level, and states are counted down to −17 eV. A shell may have gaps between its marks, so its centre is a mean and needn't be a level. Weight in a distant band can pull a mark far out, and the centre too.", "Densities of states are of both spins, and are converged to about 5%, except beside narrow peaks and in dips. Those at the Fermi level are averaged over about 0.1 eV, so beside a steep edge they take in its tail.", "The rest of the states lies in shells that aren't named, such as most elements' outer s, or in no orbital, as between the atoms. Most metals' empty p shells aren't projected on, so their neighbours' counts and shares take in part of that weight."], "structure": {"cell": {"a": 13.841, "c": 14.775}, "sites": [["V", "6c", 0, 0, 0.3149], ["V", "18f", 0.014, 0.3103, 0.0988], ["Ga", "3a", 0, 0, 0], ["Ga", "3b", 0, 0, 0.5], ["Ga", "9d", 0.5, 0, 0.5], ["Ga", "18f", 0.0001, 0.8183, 0.2832], ["Ga", "18f", 0.0074, 0.1231, 0.1645], ["Ga", "18f", 0.0082, 0.3211, 0.2673], ["Ga", "18f", 0.0124, 0.8427, 0.6134], ["Ga", "18f", 0.0126, 0.4838, 0.1605], ["Ga", "18f", 0.091, 0.5547, 0.6698]], "relaxed_in": "r²SCAN", "starting_structure": "a measured one from the Crystallography Open Database"}, "values": {"filled_shells": {"V 3d": {"electrons_per_atom": 4.2, "centre_eV": -1.92, "lower_mark_eV": -4.8, "upper_mark_eV": -0.7}, "Ga 4s": {"electrons_per_atom": 1.1, "centre_eV": -6.35, "lower_mark_eV": -10.2, "upper_mark_eV": -2.5}, "Ga 4p": {"electrons_per_atom": 2.0, "centre_eV": -4.1, "lower_mark_eV": -9.1, "upper_mark_eV": -1.1}}, "states_at_the_fermi_level_per_eV_per_atom": 0.26, "mean_states_per_eV_per_atom_in_ranges_from_the_fermi_level": {"−1.5 to 0 eV": 0.37, "−0.3 to 0 eV": 0.25, "0 to 0.3 eV": 0.32, "0 to 1.5 eV": 0.54}, "shares_at_the_fermi_level_percent": {"Ga 4p": 51, "V 3d": 36, "Ga 4s": 10, "the rest": 2}, "states_at_the_fermi_level_per_eV_per_atom_of_its_element": {"V 3d": 0.58, "Ga 4s": 0.033, "Ga 4p": 0.16}}, "ground_state": {"method": "r²SCAN", "program": "our DFT code", "energy_above_hull_meV_per_atom": 1, "magnetic_order": "none"}, "notes_on_the_results": {"notes": ["Within 1.5 eV of the Fermi level the density of states, per eV and atom and averaged over about 0.1 eV, is highest (0.95) at +1.30 eV. Within 1.5 eV of the Fermi level it is lowest (0.15) at −0.50 eV."]}, "run_times": {"this_property": ["Our DFT code, r²SCAN single point with density of states (49 atoms, 4×4×4 k-mesh, 7×7×7 k-mesh for the density of states): 6.2 min on 16 vCPUs (Intel Xeon)."]}}